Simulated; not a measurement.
{"series": "A film of a tetragonal (P4mm) perovskite-type crystal (001), 17 cation planes thick, ending in AO, at the polar bulk's lattice, between Rh(001) electrodes", "what_changes": "the film", "about": "These values are gathered from the members' own records, and the series may have further members that aren't given here. A pair of members is compared in the methods that have both. The methods disagree on it if two put it in opposite orders, each by more than any stated margin, and it's otherwise too close to tell if one is within that margin. Signs are counted likewise. A percentage is null where the mean size is within the margin. Agreement between methods doesn't show that they're right.", "quantities": [{"quantity": "the electron barrier at the top electrode, with the polarisation pointing towards it, with HSE06's band edges, in eV", "methods_and_checks": ["Each is a shorted, periodic stack at 0 K, relaxed in r²SCAN+rVV10 in VASP from one domain, with interfaces that the learned potential PET-MAD proposed. The other methods are single points on that structure. The electrodes are strained onto the film, by amounts and in cells that can differ between members. An alloy is one ordered arrangement. A stack with an electrode of pure Fe, Co or Ni has collinear spin, and any other has no spin, even if it's magnetic. A barrier is the distance from the Fermi level to the film's band edge, extrapolated to its outermost cations along the straight line of the electrostatic potential at its middle's atoms, whose slope is the field. In a polar (001) fluorite that line is fitted with a tail from each face, which falls to 31% a plane, so its field is the one that the middle would have without the faces' distortions. The values with HSE06's edges are r²SCAN+rVV10's, moved by HSE06's shift of the edge in the film's bulk, so for one bulk their changes are r²SCAN+rVV10's own. These ideal interfaces miss our marks against measured ones, which are rough, oxidised and full of defects. Our 52 barriers with HSE06's edges are a mean of 0.6 eV (28%) off, counting three that we couldn't calculate as wholly wrong, and their changes between electrodes 0.47 eV (94%), with 71% of signs right. In GaN the Fermi level always came out too near the valence band, by up to 1.2 eV. In our own tests, HSE06 in the whole stack differed from its edges alone by a mean of 0.15 eV, and by up to 0.7 (25%). An electrode twice as thick moved two stacks' barriers by up to 0.07 eV (3%), and Quantum ESPRESSO matched VASP's PBEsol barriers to a mean of 0.01 eV (under 1%). Faces of nearly the same energy can have very different barriers, and the search can miss a lower one. Between HfO₂, Hf₀.₅Zr₀.₅O₂ and ZrO₂ on one electrode, beyond the usual shift between those films, 30% of the barriers differed by over 0.25 eV (14% of their mean), and the worst by 2.5 eV, which can reverse the change on switching. So such a difference may come from the face that was found, and not from the film or electrode."], "members": [{"member": "BaTiO₃", "note": "Its cell has 16 Å², with an electrode strained by up to 4%. It has doubts on a band edge that may pin a lower method.", "HSE06's edges on r²SCAN+rVV10's line-up": 1.13}, {"member": "KNbO₃", "note": "Its cell has 16 Å², with an electrode strained by up to 5%. It has doubts on carriers that may spill into the film in r²SCAN+rVV10.", "HSE06's edges on r²SCAN+rVV10's line-up": 0.39}, {"member": "PbTiO₃", "note": "Its cell has 15 Å², with an electrode strained by up to 2%.", "HSE06's edges on r²SCAN+rVV10's line-up": 1.32}, {"member": "PbZr₀.₅Ti₀.₅O₃", "note": "Its cell has 32 Å², with an electrode strained by up to 6%. It has no rotation axis, so its faces can slide as they relax. ", "HSE06's edges on r²SCAN+rVV10's line-up": 1.58}]}, {"quantity": "the electron barrier at the top electrode, with the polarisation pointing towards it, in eV", "methods_and_checks": ["Each is a shorted, periodic stack at 0 K, relaxed in r²SCAN+rVV10 in VASP from one domain, with interfaces that the learned potential PET-MAD proposed. The other methods are single points on that structure. The electrodes are strained onto the film, by amounts and in cells that can differ between members. An alloy is one ordered arrangement. A stack with an electrode of pure Fe, Co or Ni has collinear spin, and any other has no spin, even if it's magnetic. A barrier is the distance from the Fermi level to the film's band edge, extrapolated to its outermost cations along the straight line of the electrostatic potential at its middle's atoms, whose slope is the field. In a polar (001) fluorite that line is fitted with a tail from each face, which falls to 31% a plane, so its field is the one that the middle would have without the faces' distortions. These ideal interfaces miss our marks against measured ones, which are rough, oxidised and full of defects. Our 52 barriers with HSE06's edges are a mean of 0.6 eV (28%) off, counting three that we couldn't calculate as wholly wrong, and their changes between electrodes 0.47 eV (94%), with 71% of signs right. In GaN the Fermi level always came out too near the valence band, by up to 1.2 eV. In our own tests, HSE06 in the whole stack differed from its edges alone by a mean of 0.15 eV, and by up to 0.7 (25%). An electrode twice as thick moved two stacks' barriers by up to 0.07 eV (3%), and Quantum ESPRESSO matched VASP's PBEsol barriers to a mean of 0.01 eV (under 1%). Faces of nearly the same energy can have very different barriers, and the search can miss a lower one. Between HfO₂, Hf₀.₅Zr₀.₅O₂ and ZrO₂ on one electrode, beyond the usual shift between those films, 30% of the barriers differed by over 0.25 eV (14% of their mean), and the worst by 2.5 eV, which can reverse the change on switching. So such a difference may come from the face that was found, and not from the film or electrode."], "members": [{"member": "BaTiO₃", "note": "Its cell has 16 Å², with an electrode strained by up to 4%. It has doubts on a band edge that may pin a lower method.", "r²SCAN+rVV10": 0.73, "PBEsol": 0.59, "LDA": 0.5, "RPBE": 0.62, "TASK": 0.84}, {"member": "KNbO₃", "note": "Its cell has 16 Å², with an electrode strained by up to 5%. It has doubts on carriers that may spill into the film in r²SCAN+rVV10.", "r²SCAN+rVV10": 0.16, "PBEsol": 0.03, "LDA": 0.0, "RPBE": 0.07, "TASK": 0.32}, {"member": "PbTiO₃", "note": "Its cell has 15 Å², with an electrode strained by up to 2%.", "r²SCAN+rVV10": 0.8, "PBEsol": 0.64, "LDA": 0.57, "RPBE": 0.65, "TASK": 0.92}, {"member": "PbZr₀.₅Ti₀.₅O₃", "note": "Its cell has 32 Å², with an electrode strained by up to 6%. It has no rotation axis, so its faces can slide as they relax. ", "r²SCAN+rVV10": 1.27, "PBEsol": 1.05, "LDA": 0.99, "RPBE": 1.07, "TASK": 1.46}], "agreement": {"margin": 0.05, "all methods": {"on_each_member's_sign": {"agree": 3, "disagree": 0, "too_close_to_tell": 1}, "on_each_pair's_order": {"agree": 5, "disagree": 0, "too_close_to_tell": 1}}, "PBEsol against r²SCAN+rVV10": {"on_each_member's_sign": {"agree": 3, "disagree": 0, "too_close_to_tell": 1}, "on_each_pair's_order": {"agree": 5, "disagree": 0, "too_close_to_tell": 1}, "mean_difference": -0.163, "mean_absolute_difference_as_percent_of_the_mean_size": 22.0, "mean_absolute_difference_in_changes_between_members_as_percent_of_their_mean_size": 8.5}, "LDA against r²SCAN+rVV10": {"on_each_member's_sign": {"agree": 3, "disagree": 0, "too_close_to_tell": 1}, "on_each_pair's_order": {"agree": 6, "disagree": 0}, "mean_difference": -0.225, "mean_absolute_difference_as_percent_of_the_mean_size": 30.4, "mean_absolute_difference_in_changes_between_members_as_percent_of_their_mean_size": 10.6}, "RPBE against r²SCAN+rVV10": {"on_each_member's_sign": {"agree": 4, "disagree": 0}, "on_each_pair's_order": {"agree": 5, "disagree": 0, "too_close_to_tell": 1}, "mean_difference": -0.137, "mean_absolute_difference_as_percent_of_the_mean_size": 18.6, "mean_absolute_difference_in_changes_between_members_as_percent_of_their_mean_size": 10.9}, "TASK against r²SCAN+rVV10": {"on_each_member's_sign": {"agree": 4, "disagree": 0}, "on_each_pair's_order": {"agree": 6, "disagree": 0}, "mean_difference": 0.145, "mean_absolute_difference_as_percent_of_the_mean_size": 19.6, "mean_absolute_difference_in_changes_between_members_as_percent_of_their_mean_size": 8.2}}}, {"quantity": "the electron barrier at the top electrode, with the polarisation pointing away from it, with HSE06's band edges, in eV", "methods_and_checks": ["Each is a shorted, periodic stack at 0 K, relaxed in r²SCAN+rVV10 in VASP from one domain, with interfaces that the learned potential PET-MAD proposed. The other methods are single points on that structure. The electrodes are strained onto the film, by amounts and in cells that can differ between members. An alloy is one ordered arrangement. A stack with an electrode of pure Fe, Co or Ni has collinear spin, and any other has no spin, even if it's magnetic. A barrier is the distance from the Fermi level to the film's band edge, extrapolated to its outermost cations along the straight line of the electrostatic potential at its middle's atoms, whose slope is the field. In a polar (001) fluorite that line is fitted with a tail from each face, which falls to 31% a plane, so its field is the one that the middle would have without the faces' distortions. The values with HSE06's edges are r²SCAN+rVV10's, moved by HSE06's shift of the edge in the film's bulk, so for one bulk their changes are r²SCAN+rVV10's own. These ideal interfaces miss our marks against measured ones, which are rough, oxidised and full of defects. Our 52 barriers with HSE06's edges are a mean of 0.6 eV (28%) off, counting three that we couldn't calculate as wholly wrong, and their changes between electrodes 0.47 eV (94%), with 71% of signs right. In GaN the Fermi level always came out too near the valence band, by up to 1.2 eV. In our own tests, HSE06 in the whole stack differed from its edges alone by a mean of 0.15 eV, and by up to 0.7 (25%). An electrode twice as thick moved two stacks' barriers by up to 0.07 eV (3%), and Quantum ESPRESSO matched VASP's PBEsol barriers to a mean of 0.01 eV (under 1%). Faces of nearly the same energy can have very different barriers, and the search can miss a lower one. Between HfO₂, Hf₀.₅Zr₀.₅O₂ and ZrO₂ on one electrode, beyond the usual shift between those films, 30% of the barriers differed by over 0.25 eV (14% of their mean), and the worst by 2.5 eV, which can reverse the change on switching. So such a difference may come from the face that was found, and not from the film or electrode."], "members": [{"member": "BaTiO₃", "note": "Its cell has 16 Å², with an electrode strained by up to 4%. It has doubts on a band edge that may pin a lower method.", "HSE06's edges on r²SCAN+rVV10's line-up": 0.75}, {"member": "KNbO₃", "note": "Its cell has 16 Å², with an electrode strained by up to 5%. It has doubts on carriers that may spill into the film in r²SCAN+rVV10.", "HSE06's edges on r²SCAN+rVV10's line-up": 1.04}, {"member": "PbTiO₃", "note": "Its cell has 15 Å², with an electrode strained by up to 2%.", "HSE06's edges on r²SCAN+rVV10's line-up": 1.55}, {"member": "PbZr₀.₅Ti₀.₅O₃", "note": "Its cell has 32 Å², with an electrode strained by up to 6%. It has no rotation axis, so its faces can slide as they relax. ", "HSE06's edges on r²SCAN+rVV10's line-up": 1.5}]}, {"quantity": "the electron barrier at the top electrode, with the polarisation pointing away from it, in eV", "methods_and_checks": ["Each is a shorted, periodic stack at 0 K, relaxed in r²SCAN+rVV10 in VASP from one domain, with interfaces that the learned potential PET-MAD proposed. The other methods are single points on that structure. The electrodes are strained onto the film, by amounts and in cells that can differ between members. An alloy is one ordered arrangement. A stack with an electrode of pure Fe, Co or Ni has collinear spin, and any other has no spin, even if it's magnetic. A barrier is the distance from the Fermi level to the film's band edge, extrapolated to its outermost cations along the straight line of the electrostatic potential at its middle's atoms, whose slope is the field. In a polar (001) fluorite that line is fitted with a tail from each face, which falls to 31% a plane, so its field is the one that the middle would have without the faces' distortions. These ideal interfaces miss our marks against measured ones, which are rough, oxidised and full of defects. Our 52 barriers with HSE06's edges are a mean of 0.6 eV (28%) off, counting three that we couldn't calculate as wholly wrong, and their changes between electrodes 0.47 eV (94%), with 71% of signs right. In GaN the Fermi level always came out too near the valence band, by up to 1.2 eV. In our own tests, HSE06 in the whole stack differed from its edges alone by a mean of 0.15 eV, and by up to 0.7 (25%). An electrode twice as thick moved two stacks' barriers by up to 0.07 eV (3%), and Quantum ESPRESSO matched VASP's PBEsol barriers to a mean of 0.01 eV (under 1%). Faces of nearly the same energy can have very different barriers, and the search can miss a lower one. Between HfO₂, Hf₀.₅Zr₀.₅O₂ and ZrO₂ on one electrode, beyond the usual shift between those films, 30% of the barriers differed by over 0.25 eV (14% of their mean), and the worst by 2.5 eV, which can reverse the change on switching. So such a difference may come from the face that was found, and not from the film or electrode."], "members": [{"member": "BaTiO₃", "note": "Its cell has 16 Å², with an electrode strained by up to 4%. It has doubts on a band edge that may pin a lower method.", "r²SCAN+rVV10": 0.36, "PBEsol": 0.23, "LDA": 0.19, "RPBE": 0.28, "TASK": 0.48}, {"member": "KNbO₃", "note": "Its cell has 16 Å², with an electrode strained by up to 5%. It has doubts on carriers that may spill into the film in r²SCAN+rVV10.", "r²SCAN+rVV10": 0.81, "PBEsol": 0.59, "LDA": 0.58, "RPBE": 0.65, "TASK": 1.03}, {"member": "PbTiO₃", "note": "Its cell has 15 Å², with an electrode strained by up to 2%.", "r²SCAN+rVV10": 1.03, "PBEsol": 0.86, "LDA": 0.81, "RPBE": 0.89, "TASK": 1.25}, {"member": "PbZr₀.₅Ti₀.₅O₃", "note": "Its cell has 32 Å², with an electrode strained by up to 6%. It has no rotation axis, so its faces can slide as they relax. ", "r²SCAN+rVV10": 1.19, "PBEsol": 1.02, "LDA": 0.97, "RPBE": 1.05, "TASK": 1.4}], "agreement": {"margin": 0.05, "all methods": {"on_each_member's_sign": {"agree": 4, "disagree": 0}, "on_each_pair's_order": {"agree": 6, "disagree": 0}}, "PBEsol against r²SCAN+rVV10": {"on_each_member's_sign": {"agree": 4, "disagree": 0}, "on_each_pair's_order": {"agree": 6, "disagree": 0}, "mean_difference": -0.173, "mean_absolute_difference_as_percent_of_the_mean_size": 20.4, "mean_absolute_difference_in_changes_between_members_as_percent_of_their_mean_size": 10.0}, "LDA against r²SCAN+rVV10": {"on_each_member's_sign": {"agree": 4, "disagree": 0}, "on_each_pair's_order": {"agree": 6, "disagree": 0}, "mean_difference": -0.21, "mean_absolute_difference_as_percent_of_the_mean_size": 24.8, "mean_absolute_difference_in_changes_between_members_as_percent_of_their_mean_size": 6.6}, "RPBE against r²SCAN+rVV10": {"on_each_member's_sign": {"agree": 4, "disagree": 0}, "on_each_pair's_order": {"agree": 6, "disagree": 0}, "mean_difference": -0.13, "mean_absolute_difference_as_percent_of_the_mean_size": 15.3, "mean_absolute_difference_in_changes_between_members_as_percent_of_their_mean_size": 8.9}, "TASK against r²SCAN+rVV10": {"on_each_member's_sign": {"agree": 4, "disagree": 0}, "on_each_pair's_order": {"agree": 6, "disagree": 0}, "mean_difference": 0.192, "mean_absolute_difference_as_percent_of_the_mean_size": 22.7, "mean_absolute_difference_in_changes_between_members_as_percent_of_their_mean_size": 11.4}}}, {"quantity": "the upward polarisation in the film's middle, as a share of the bulk's at the same strain, after relaxing from the upward state", "methods_and_checks": ["Each is a shorted, periodic stack at 0 K, relaxed in r²SCAN+rVV10 in VASP from one domain, with interfaces that the learned potential PET-MAD proposed. The other methods are single points on that structure. The electrodes are strained onto the film, by amounts and in cells that can differ between members. An alloy is one ordered arrangement. A stack with an electrode of pure Fe, Co or Ni has collinear spin, and any other has no spin, even if it's magnetic. The barriers' changes on switching also miss our mark. Eight are a mean of 0.7 eV (130%) from measured ones, which is worse than guessing no change. SrRuO₃'s screening length on BaTiO₃ is 2.1 and 3.4 times two measured ones. An electrode twice as thick moved two stacks' changes by 0.05 eV (14 and 10%). Faces of nearly the same energy can have very different barriers, and the search can miss a lower one. Between HfO₂, Hf₀.₅Zr₀.₅O₂ and ZrO₂ on one electrode, beyond the usual shift between those films, 30% of the barriers differed by over 0.25 eV (14% of their mean), and the worst by 2.5 eV, which can reverse the change on switching. So such a difference may come from the face that was found, and not from the film or electrode."], "members": [{"member": "BaTiO₃", "note": "Its cell has 16 Å², with an electrode strained by up to 4%. It has doubts on a band edge that may pin a lower method.", "r²SCAN+rVV10": 1.09}, {"member": "KNbO₃", "note": "Its cell has 16 Å², with an electrode strained by up to 5%. It has doubts on carriers that may spill into the film in r²SCAN+rVV10.", "r²SCAN+rVV10": 0.84}, {"member": "PbTiO₃", "note": "Its cell has 15 Å², with an electrode strained by up to 2%.", "r²SCAN+rVV10": 0.99}, {"member": "PbZr₀.₅Ti₀.₅O₃", "note": "Its cell has 32 Å², with an electrode strained by up to 6%. It has no rotation axis, so its faces can slide as they relax. ", "r²SCAN+rVV10": 1.01}]}, {"quantity": "the top electrode's electron barrier with the polarisation pointing away from it, less that with it pointing towards it, in eV", "methods_and_checks": ["Each is a shorted, periodic stack at 0 K, relaxed in r²SCAN+rVV10 in VASP from one domain, with interfaces that the learned potential PET-MAD proposed. The other methods are single points on that structure. The electrodes are strained onto the film, by amounts and in cells that can differ between members. An alloy is one ordered arrangement. A stack with an electrode of pure Fe, Co or Ni has collinear spin, and any other has no spin, even if it's magnetic. A barrier is the distance from the Fermi level to the film's band edge, extrapolated to its outermost cations along the straight line of the electrostatic potential at its middle's atoms, whose slope is the field. In a polar (001) fluorite that line is fitted with a tail from each face, which falls to 31% a plane, so its field is the one that the middle would have without the faces' distortions. A cubic electrode on a perovskite starts from one registry in both polarities, and otherwise each polarity has its own lowest interfaces. A change in their bonding can outweigh the imperfect screening, and reverse the sign. The barriers' changes on switching also miss our mark. Eight are a mean of 0.7 eV (130%) from measured ones, which is worse than guessing no change. SrRuO₃'s screening length on BaTiO₃ is 2.1 and 3.4 times two measured ones. An electrode twice as thick moved two stacks' changes by 0.05 eV (14 and 10%). Faces of nearly the same energy can have very different barriers, and the search can miss a lower one. Between HfO₂, Hf₀.₅Zr₀.₅O₂ and ZrO₂ on one electrode, beyond the usual shift between those films, 30% of the barriers differed by over 0.25 eV (14% of their mean), and the worst by 2.5 eV, which can reverse the change on switching. So such a difference may come from the face that was found, and not from the film or electrode."], "members": [{"member": "BaTiO₃", "note": "Its cell has 16 Å², with an electrode strained by up to 4%. It has doubts on a band edge that may pin a lower method.", "r²SCAN+rVV10": -0.38, "PBEsol": -0.35, "LDA": -0.31, "RPBE": -0.34, "TASK": -0.36}, {"member": "KNbO₃", "note": "Its cell has 16 Å², with an electrode strained by up to 5%. It has doubts on carriers that may spill into the film in r²SCAN+rVV10.", "r²SCAN+rVV10": 0.65, "PBEsol": 0.56, "LDA": 0.57, "RPBE": 0.58, "TASK": 0.7}, {"member": "PbTiO₃", "note": "Its cell has 15 Å², with an electrode strained by up to 2%.", "r²SCAN+rVV10": 0.23, "PBEsol": 0.21, "LDA": 0.23, "RPBE": 0.24, "TASK": 0.33}, {"member": "PbZr₀.₅Ti₀.₅O₃", "note": "Its cell has 32 Å², with an electrode strained by up to 6%. It has no rotation axis, so its faces can slide as they relax. ", "r²SCAN+rVV10": -0.08, "PBEsol": -0.03, "LDA": -0.02, "RPBE": -0.01, "TASK": -0.06}], "agreement": {"margin": 0.05, "all methods": {"on_each_member's_sign": {"agree": 3, "disagree": 0, "too_close_to_tell": 1}, "on_each_pair's_order": {"agree": 6, "disagree": 0}}, "PBEsol against r²SCAN+rVV10": {"on_each_member's_sign": {"agree": 3, "disagree": 0, "too_close_to_tell": 1}, "on_each_pair's_order": {"agree": 6, "disagree": 0}, "mean_difference": -0.0075, "mean_absolute_difference_as_percent_of_the_mean_size": 14.2, "mean_absolute_difference_in_changes_between_members_as_percent_of_their_mean_size": 13.8}, "LDA against r²SCAN+rVV10": {"on_each_member's_sign": {"agree": 3, "disagree": 0, "too_close_to_tell": 1}, "on_each_pair's_order": {"agree": 6, "disagree": 0}, "mean_difference": 0.0125, "mean_absolute_difference_as_percent_of_the_mean_size": 15.7, "mean_absolute_difference_in_changes_between_members_as_percent_of_their_mean_size": 15.0}, "RPBE against r²SCAN+rVV10": {"on_each_member's_sign": {"agree": 3, "disagree": 0, "too_close_to_tell": 1}, "on_each_pair's_order": {"agree": 6, "disagree": 0}, "mean_difference": 0.0125, "mean_absolute_difference_as_percent_of_the_mean_size": 14.2, "mean_absolute_difference_in_changes_between_members_as_percent_of_their_mean_size": 13.2}, "TASK against r²SCAN+rVV10": {"on_each_member's_sign": {"agree": 4, "disagree": 0}, "on_each_pair's_order": {"agree": 6, "disagree": 0}, "mean_difference": 0.0475, "mean_absolute_difference_as_percent_of_the_mean_size": 14.2, "mean_absolute_difference_in_changes_between_members_as_percent_of_their_mean_size": 7.9}}}, {"quantity": "the top electrode's effective screening length, in Å", "methods_and_checks": ["Each is a shorted, periodic stack at 0 K, relaxed in r²SCAN+rVV10 in VASP from one domain, with interfaces that the learned potential PET-MAD proposed. The other methods are single points on that structure. The electrodes are strained onto the film, by amounts and in cells that can differ between members. An alloy is one ordered arrangement. A stack with an electrode of pure Fe, Co or Ni has collinear spin, and any other has no spin, even if it's magnetic. A barrier is the distance from the Fermi level to the film's band edge, extrapolated to its outermost cations along the straight line of the electrostatic potential at its middle's atoms, whose slope is the field. In a polar (001) fluorite that line is fitted with a tail from each face, which falls to 31% a plane, so its field is the one that the middle would have without the faces' distortions. The effective screening length is ε₀ times the barrier's change on switching, over the displacement field's. A cubic electrode on a perovskite starts from one registry in both polarities, and otherwise each polarity has its own lowest interfaces. A change in their bonding can outweigh the imperfect screening, and reverse the sign. The barriers' changes on switching also miss our mark. Eight are a mean of 0.7 eV (130%) from measured ones, which is worse than guessing no change. SrRuO₃'s screening length on BaTiO₃ is 2.1 and 3.4 times two measured ones. An electrode twice as thick moved two stacks' changes by 0.05 eV (14 and 10%). Faces of nearly the same energy can have very different barriers, and the search can miss a lower one. Between HfO₂, Hf₀.₅Zr₀.₅O₂ and ZrO₂ on one electrode, beyond the usual shift between those films, 30% of the barriers differed by over 0.25 eV (14% of their mean), and the worst by 2.5 eV, which can reverse the change on switching. So such a difference may come from the face that was found, and not from the film or electrode."], "members": [{"member": "BaTiO₃", "note": "Its cell has 16 Å², with an electrode strained by up to 4%. It has doubts on a band edge that may pin a lower method.", "r²SCAN+rVV10": -0.044}, {"member": "KNbO₃", "note": "Its cell has 16 Å², with an electrode strained by up to 5%. It has doubts on carriers that may spill into the film in r²SCAN+rVV10.", "r²SCAN+rVV10": 0.093}, {"member": "PbTiO₃", "note": "Its cell has 15 Å², with an electrode strained by up to 2%.", "r²SCAN+rVV10": 0.011}, {"member": "PbZr₀.₅Ti₀.₅O₃", "note": "Its cell has 32 Å², with an electrode strained by up to 6%. It has no rotation axis, so its faces can slide as they relax. ", "r²SCAN+rVV10": -0.004}]}, {"quantity": "the field along the polarisation, in MV/cm", "methods_and_checks": ["Each is a shorted, periodic stack at 0 K, relaxed in r²SCAN+rVV10 in VASP from one domain, with interfaces that the learned potential PET-MAD proposed. The other methods are single points on that structure. The electrodes are strained onto the film, by amounts and in cells that can differ between members. An alloy is one ordered arrangement. A stack with an electrode of pure Fe, Co or Ni has collinear spin, and any other has no spin, even if it's magnetic. A barrier is the distance from the Fermi level to the film's band edge, extrapolated to its outermost cations along the straight line of the electrostatic potential at its middle's atoms, whose slope is the field. In a polar (001) fluorite that line is fitted with a tail from each face, which falls to 31% a plane, so its field is the one that the middle would have without the faces' distortions. A cubic electrode on a perovskite starts from one registry in both polarities, and otherwise each polarity has its own lowest interfaces. A change in their bonding can outweigh the imperfect screening, and reverse the sign. The barriers' changes on switching also miss our mark. Eight are a mean of 0.7 eV (130%) from measured ones, which is worse than guessing no change. SrRuO₃'s screening length on BaTiO₃ is 2.1 and 3.4 times two measured ones. An electrode twice as thick moved two stacks' changes by 0.05 eV (14 and 10%). Faces of nearly the same energy can have very different barriers, and the search can miss a lower one. Between HfO₂, Hf₀.₅Zr₀.₅O₂ and ZrO₂ on one electrode, beyond the usual shift between those films, 30% of the barriers differed by over 0.25 eV (14% of their mean), and the worst by 2.5 eV, which can reverse the change on switching. So such a difference may come from the face that was found, and not from the film or electrode."], "members": [{"member": "BaTiO₃", "note": "Its cell has 16 Å², with an electrode strained by up to 4%. It has doubts on a band edge that may pin a lower method.", "r²SCAN+rVV10": 1.15, "PBEsol": 1.08, "LDA": 0.96, "RPBE": 1.04, "TASK": 1.1}, {"member": "KNbO₃", "note": "Its cell has 16 Å², with an electrode strained by up to 5%. It has doubts on carriers that may spill into the film in r²SCAN+rVV10.", "r²SCAN+rVV10": -2.04, "PBEsol": -1.77, "LDA": -1.81, "RPBE": -1.82, "TASK": -2.21}, {"member": "PbTiO₃", "note": "Its cell has 15 Å², with an electrode strained by up to 2%.", "r²SCAN+rVV10": -0.69, "PBEsol": -0.63, "LDA": -0.69, "RPBE": -0.71, "TASK": -0.99}, {"member": "PbZr₀.₅Ti₀.₅O₃", "note": "Its cell has 32 Å², with an electrode strained by up to 6%. It has no rotation axis, so its faces can slide as they relax. ", "r²SCAN+rVV10": 0.23, "PBEsol": 0.08, "LDA": 0.05, "RPBE": 0.04, "TASK": 0.17}], "agreement": {"margin": 0.3, "all methods": {"on_each_member's_sign": {"agree": 3, "disagree": 0, "too_close_to_tell": 1}, "on_each_pair's_order": {"agree": 6, "disagree": 0}}, "PBEsol against r²SCAN+rVV10": {"on_each_member's_sign": {"agree": 3, "disagree": 0, "too_close_to_tell": 1}, "on_each_pair's_order": {"agree": 6, "disagree": 0}, "mean_difference": 0.0275, "mean_absolute_difference_as_percent_of_the_mean_size": 13.4, "mean_absolute_difference_in_changes_between_members_as_percent_of_their_mean_size": 13.3}, "LDA against r²SCAN+rVV10": {"on_each_member's_sign": {"agree": 3, "disagree": 0, "too_close_to_tell": 1}, "on_each_pair's_order": {"agree": 6, "disagree": 0}, "mean_difference": -0.035, "mean_absolute_difference_as_percent_of_the_mean_size": 14.6, "mean_absolute_difference_in_changes_between_members_as_percent_of_their_mean_size": 13.7}, "RPBE against r²SCAN+rVV10": {"on_each_member's_sign": {"agree": 3, "disagree": 0, "too_close_to_tell": 1}, "on_each_pair's_order": {"agree": 6, "disagree": 0}, "mean_difference": -0.025, "mean_absolute_difference_as_percent_of_the_mean_size": 13.1, "mean_absolute_difference_in_changes_between_members_as_percent_of_their_mean_size": 12.6}, "TASK against r²SCAN+rVV10": {"on_each_member's_sign": {"agree": 3, "disagree": 0, "too_close_to_tell": 1}, "on_each_pair's_order": {"agree": 6, "disagree": 0}, "mean_difference": -0.145, "mean_absolute_difference_as_percent_of_the_mean_size": 14.1, "mean_absolute_difference_in_changes_between_members_as_percent_of_their_mean_size": 8.2}}}]}